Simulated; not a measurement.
{"formula": "Nb3SeBr4Cl3", "space_group": "P3m1", "property": "Bader charges", "method": {"name": "r²SCAN+rVV10, with Bader's analysis of the density", "program": "our DFT code", "known_error": "In our tests on over 100 crystals, our DFT code's and VASP's mean charges of an element differed by 0.01 e in the median, and by about 0.3 e at most, in perchlorates, where our DFT code's match a calculation with all the electrons."}, "notes": ["A Bader charge is not an oxidation state: in a salt it's usually smaller, and in an alloy it also counts how the atoms share the space.", "Our own script averages the atoms' charges, and gives any maximum of the density on a bond between two like atoms of a non-metal or metalloid to those atoms."], "caution": "The crystal's structure or ground state is in some doubt; see the notes after the results.", "structure": {"cell": {"a": 7.044, "c": 6.299}, "sites": [["Nb", "3d", 0.1354, 0.8646, 0], ["Se", "1a", 0, 0, 0.3005], ["Br", "1b", "1/3", "2/3", 0.7678], ["Br", "3d", 0.5019, 0.4981, 0.2288], ["Cl", "3d", 0.8349, 0.1651, 0.7537]], "relaxed_in": "r²SCAN+rVV10", "starting_structure": "a calculated one, made by putting other elements into a structure from the Materials Project or the Crystallography Open Database and relaxing it with the learned potential PET-OMat"}, "values": {"mean_charges_e": {"Nb": 1.56, "Se": -0.66, "Br": -0.56, "Cl": -0.58}, "mean_basin_volumes_Å3": {"Nb": 13.7, "Se": 27.5, "Br": 30.8, "Cl": 26.3}}, "ground_state": {"method": "r²SCAN+rVV10", "program": "our DFT code", "energy_above_hull_meV_per_atom": 0, "magnetic_order": "none"}, "notes_on_the_results": {"notes": ["The remaining notes are on the crystal's structure and ground state.", "At its size, the gap in r²SCAN+rVV10 is typically 20 to 40% too narrow, by our tests, and can be under half the real one."]}, "run_times": {"this_property": ["Our DFT code, r²SCAN+rVV10 single point with Bader charges (11 atoms, 162 k-points): 32 s on 4 vCPUs (Intel Xeon)."]}}